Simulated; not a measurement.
{"formula": "Sr2LaInTe4", "space_group": "P2/m", "property": "band gap under pressure", "method": {"name": "r²SCAN+rVV10, from cells of slightly less and more volume with the shape and atoms relaxed, at 0 K", "program": "dft", "known_error": "In our tests of r²SCAN on nine mostly stiff crystals without moments, the gap's dE/d ln V was on average 1.0 eV from the measured one and its dE/dP 7 meV per GPa, though a soft crystal's error per GPa can be many times that."}, "notes": ["The slopes leave out spin–orbit coupling, which can change them."], "caution": "The crystal's structure or ground state is in some doubt; see the notes after the results.", "structure": {"cell": {"a": 7.955, "b": 4.69, "c": 8.268, "beta": 108.88}, "sites": [["Sr", "1a", 0, 0, 0], ["Sr", "1f", 0, 0.5, 0.5], ["La", "1e", 0.5, 0.5, 0], ["In", "1g", 0.5, 0, 0.5], ["Te", "2m", 0.2581, 0, 0.758], ["Te", "2n", 0.2532, 0.5, 0.24]], "relaxed_in": "r²SCAN+rVV10", "starting_structure": "a calculated one from the Alexandria database"}, "values": {"gap_slope_with_pressure_meV_per_GPa": -129, "gap_slope_with_log_volume_eV": 4.65, "least_direct_gap_slope_with_log_volume_eV": 4.05, "hydrostatic_bulk_modulus_GPa": 36.2}, "ground_state": {"method": "r²SCAN+rVV10", "program": "dft", "energy_above_hull_meV_per_atom": 94, "band_gap_eV": 0.15, "band_gap_with_spin_orbit_eV": 0.13, "magnetic_order": "none"}, "notes_on_the_results": {"notes": ["With 1% less and more volume (steps of 0.01 in ln V), and the shape and atoms relaxed, the pressure changes by +0.37 and −0.35 GPa, which is a bulk modulus of 36.2 GPa. Each 1% of volume changes a by 0.38%, b by 0.34% and c by 0.27%, and the angles too.", "The r²SCAN+rVV10 gap changes by −46 meV when squeezed and by +47 meV when stretched, so dE/d ln V is 4.65 eV and dE/dP is −128.6 meV per GPa.", "The least direct gap changes by −40 meV when squeezed and by +41 meV when stretched, so its dE/d ln V is 4.05 eV and its dE/dP is −111.9 meV per GPa.", "The remaining notes are on the crystal's structure and ground state.", "In r²SCAN+rVV10, a gap as narrow as this crystal's is often half the real one, or less."]}, "run_times": {"this_property": ["r²SCAN+rVV10 relaxation in a fixed cell, 7 runs (8 atoms, 140 k-points): from 8 s (1 step) to 18 s (3 steps) on 16 vCPUs (AMD EPYC), summing to 89 s.", "r²SCAN+rVV10 single point with band energies, 3 runs (8 atoms, 80 k-points, bands at 138 k-points): 12 to 13 s each on 16 vCPUs (AMD EPYC), summing to 37 s.", "Together these used 34 vCPU-minutes."]}}